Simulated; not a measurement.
{"formula": "YMg2Sn", "space_group": "P4/mmm", "property": "plasma frequency and Fermi velocity", "method": {"name": "r²SCAN", "program": "The DFT code and BoltzTraP2 26.3.1", "known_error": "In our tests on 28 metals, its plasma frequencies missed the measured ones by 13% in the median and were mostly too high, most of all in the magnets Fe and FeSn, at 1.7 and 2.6 times the measured."}, "notes": ["BoltzTraP2 interpolated the bands from 210 irreducible k-points. The sums over the Fermi surface are at 300 K, without spin–orbit coupling. The plasma frequency is Drude's, unscreened. All electrons are taken to have one mean free path λ, which isn't calculated. Correlations that make electrons heavier are left out."], "values": {"plasma_frequency_eV": 4.75, "rms_fermi_velocity_1e5_m_per_s": 8.09, "resistivity_times_mean_free_path_1e-16_ohm_m2": 18.1, "lowest_plasma_frequency_eV": 4.49, "highest_plasma_frequency_eV": 4.88, "resistivity_times_mean_free_path_along_best_axis_1e-16_ohm_m2": 17.5, "resistivity_times_mean_free_path_along_worst_axis_1e-16_ohm_m2": 19.5}, "structure": {"cell": {"a": 4.5, "c": 4.724}, "sites": [["Y", "1a", 0, 0, 0], ["Mg", "2e", 0, 0.5, 0.5], ["Sn", "1c", 0.5, 0.5, 0]], "relaxed_in": "r²SCAN", "starting_structure": "a calculated one from the Alexandria database"}, "ground_state": {"method": "r²SCAN", "program": "dft", "energy_above_hull_meV_per_atom": 44, "magnetic_order": "none"}, "notes_on_the_results": {"notes": ["The plasma frequency is 4.88 eV in the ab plane and 4.49 along c, with a root mean square of 4.75. On their own k-mesh, these sums have 0.32 states per eV and atom at the Fermi level.", "The resistivity times λ is 17.5 × 10⁻¹⁶ Ω m² in the ab plane and 19.5 along c, with a harmonic mean of 18.1."]}, "run_times": {"this_property": ["r²SCAN single point with band energies, 3 runs (4 atoms, 432 k-points): from 9 s (bands at 90 k-points) to 13 s (bands at 320 k-points) on 4 vCPUs (AMD EPYC), summing to 35 s.", "BoltzTraP2, band interpolation and Boltzmann transport, 2 runs (4 atoms, 4 bands): 8 s (210 irreducible k-points) and 9 s (90 irreducible k-points) on 4 vCPUs (AMD EPYC).", "Together these used 3.5 vCPU-minutes."]}}